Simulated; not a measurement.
{"formula": "K3PaO4", "space_group": "P2/c", "property": "spin–orbit splittings at the band edges", "method": {"name": "r²SCAN with spin–orbit coupling", "program": "dft", "known_error": "In our tests on 11 semiconductors with no atom heavier than tellurium, r²SCAN's split-off energies were typically 5% under the measured ones (in Carrier and Wei, arXiv:cond-mat/0403409), while its gaps are usually too narrow, and its spin splittings have had only one test against measurement (Sakano et al., arXiv:1205.3005)."}, "notes": ["The bands, and so the gap, were made self-consistent with spin–orbit coupling, with no atom moved.", "The crystal has an inversion, which with time reversal keeps every level twofold, so no band's spins are split.", "Coordinates of k are in the reciprocal axes of the conventional cell.", "The remaining notes are on the crystal's structure and ground state.", "Few compounds of Pa have been made, so a missing competing phase is likelier than usual.", "Where empty 5f levels set the gap, that in r²SCAN can be far narrower than a hybrid functional's, and we haven't tested it against measurement.", "With spin–orbit coupling a gap in r²SCAN is usually too narrow, so it needn't be nearer the real one than the gap without."], "structure": {"cell": {"a": 6.603, "b": 7.484, "c": 6.279, "beta": 109.64}, "sites": [["K", "2e", 0, 0.1226, 0.25], ["K", "2e", 0, 0.6161, 0.25], ["K", "2f", 0.5, 0.3847, 0.25], ["Pa", "2f", 0.5, 0.8784, 0.25], ["O", "4g", 0.2878, 0.3164, 0.5603], ["O", "4g", 0.3189, 0.0895, 0.0026]], "relaxed_in": "r²SCAN", "starting_structure": "a guess, made by putting other elements into another crystal's structure, and relaxing or resizing it with learned potentials"}, "values": {"r²SCAN_gap_without_the_coupling_eV": 3.67, "r²SCAN_gap_with_the_coupling_eV": 3.45, "valence_top_at": "near k = (0.37, 0, −0.42)", "conduction_bottom_at": "zone-boundary point k = (0.5, 0.5, 0)", "valence_spin_splitting_meV": 0, "valence_spin_splitting_coefficient_α_eV_Å": 0, "conduction_spin_splitting_meV": 0, "conduction_spin_splitting_coefficient_α_eV_Å": 0}, "ground_state": {"method": "r²SCAN", "program": "dft", "energy_above_hull_meV_per_atom": 0, "magnetic_order": "none"}, "notes_on_the_results": {"notes": ["Without the coupling, neither edge is a threefold level that lies clear of the other bands, so no split-off energy is given."]}, "run_times": {"this_property": ["r²SCAN+SOC single point with band energies (16 atoms, 36 k-points, with a search for the band edges over many further k-points): 23 s on 16 vCPUs (Intel Xeon)."]}}